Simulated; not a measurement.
{"formula": "Ga4Cr2O9", "space_group": "P-3c1", "property": "relaxed structure and formation energy", "method": {"name": "r²SCAN+U (U = 1 eV on Cr)", "program": "dft", "known_error": "On oxides and halides with a U in our tests, it missed measured formation enthalpies by 0.03 eV per atom and volumes by 1% on average. Its competing phases and elements may have used any of our builds. Put on one zero, their energies agreed within 0.13 meV per atom in nine of ten, but about one magnetic run in fifty ended in another state."}, "notes": ["A learned potential took the relaxation's first steps, and DFT finished it. No distortion of lower symmetry was looked for, except any that an order of spins or orbitals brings, so the crystal may be unstable against one.", "The hull is built from a list of measured and predicted phases of these elements, in the same method. Most of those were relaxed by a learned potential and then loosely by DFT, which in a few left the potential's cell as it was.", "The energies of the metals with a U, and of O₂, F₂ and Cl₂, each have a shift that is fitted to measured formation enthalpies.", "A label such as Ga1 counts that element's sites, in the structure's order.", "The formation energy is relative to α-Ga, Cr's fitted energy and O₂'s fitted energy.", "Our list of phases has no other structure of this formula, so none was compared.", "Its gap is called direct or indirect in the zone of the magnetic cell, which is twice as large as the crystal's primitive cell and folds its bands.", "In our tests on oxides, the gap in r²SCAN with a U missed measured ones by 0.5 eV on average, and was about as often too wide as too narrow.", "r²SCAN+U can choose the wrong magnetic order, or give one to a crystal that really has none."], "values": {"formation_energy_eV_per_atom": -2.219, "energy_above_hull_meV_per_atom": 23, "band_gap_eV": 3.54, "gap_is_direct": false, "least_direct_gap_eV": 3.62, "density_g_per_cm3": 6.02, "volume_Å3_per_atom": 9.68, "magnetic_order": "antiferromagnetic", "kind_of_order_is_decided_in_this_method": true, "net_moment_μB_per_formula_unit": 0.0, "dimensions_of_bonding": 3, "is_polar": false, "nearest_neighbours_Å": {"Ga–O": 1.92, "Cr–O": 1.97}, "neighbours": {"Ga1": "6 O (3 at 1.92 and 3 at 2.08 Å) [GaO₆ octahedron, angles 78 to 103°]", "Ga2": "6 O (3 at 1.94 and 3 at 2.04 Å) [GaO₆ octahedron, angles 80 to 101°]", "Cr": "6 O (3 at 1.97 and 3 at 2.03 Å) [CrO₆ octahedron, angles 81 to 100°]", "O1": "2 Ga at 1.94 Å and 2 Cr at 2.03 Å", "O2": "3 Ga (1 at 1.92, 1 at 2.04 and 1 at 2.08 Å) and 1 Cr at 1.97 Å"}, "shortest_distances_of_other_pairs_Å": {"Cr–Cr": 2.68, "Ga–Ga": 2.8, "Ga–Cr": 2.92}, "lowest_mixture_of_other_formulas": [{"formula": "Ga2O3", "space_group": "C2/m", "share_of_atoms": 0.667, "formation_energy_eV_per_atom": -2.176, "structure_is_from": "the Materials Project"}, {"formula": "Cr2O3", "space_group": "R-3c", "share_of_atoms": 0.333, "formation_energy_eV_per_atom": -2.375, "structure_is_from": "the Materials Project"}], "energy_above_that_mixture_meV_per_atom": 23}, "structure": {"cell": {"a": 4.99, "c": 13.472}, "sites": [["Ga", "4d", "1/3", "2/3", 0.0229], ["Ga", "4d", "1/3", "2/3", 0.3151], ["Cr", "4c", 0, 0, 0.1506], ["O", "6f", 0.3066, 0, 0.25], ["O", "12g", 0.03, 0.3633, 0.9168]], "relaxed_in": "r²SCAN+U (U = 1 eV on Cr)", "before_relaxation": {"source": "a calculated one from the Alexandria database", "space_group": "P-3c1", "cell": {"a": 5.068, "c": 13.692}, "sites": [["Ga", "4d", "1/3", "2/3", 0.0229], ["Ga", "4d", "1/3", "2/3", 0.3146], ["Cr", "4c", 0, 0, 0.1492], ["O", "6f", 0.3049, 0, 0.25], ["O", "12g", 0.0305, 0.3652, 0.917]]}}, "notes_on_the_results": {"notes": ["Through its 6 O, Ga1 shares a face with 1 Ga, edges with 3 Ga, and corners with 3 Ga (Ga–O–Ga 131°) and 6 Cr. Through its 6 O, Ga2 shares a face with 1 Ga, edges with 3 Cr, and corners with 6 Ga (Ga–O–Ga 120 to 131°) and 3 Cr. Through its 6 O, Cr shares a face with 1 Cr, edges with 3 Ga, and corners with 9 Ga.", "Occupations of the d shells' natural orbitals, out of 1 for each spin, with U = 1 eV on Cr: Cr, majority 0.99 × 2, 0.98, 0.30 × 2 and minority 0.24 × 2, 0.09, 0.08 × 2."]}, "run_times": {"relaxation_and_ground_state": ["The learned potential PET-OMat, first guess at the structure, which DFT may not use (30 atoms): 8 s on 4 vCPUs (AMD EPYC).", "r²SCAN+U single point, 5 runs (30 atoms): from 15 s (50 k-points, light settings) to 21 s (50 k-points, spin-polarised, light settings) on 4 vCPUs (AMD EPYC), summing to 89 s.", "r²SCAN+U single point, 9 runs (spin-polarised): from 8 s (30 atoms, 50 k-points, light settings) to 43 s (60 atoms, 72 k-points) on 16 vCPUs (AMD EPYC), summing to 2.6 min.", "r²SCAN+U relaxation, 2 runs (spin-polarised): 13 s (30 atoms, 36 k-points, 6 steps) and 35 s (60 atoms, 24 k-points, 5 steps) on 16 vCPUs (AMD EPYC).", "r²SCAN+U single point with band energies, 3 runs (60 atoms, 72 k-points, spin-polarised): from 57 s (bands at 25 k-points) to 86 s (bands at 56 k-points) on 16 vCPUs (AMD EPYC), summing to 3.8 min.", "Together these used 2.0 vCPU-hours."]}}